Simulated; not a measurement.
{"formula": "GaRhO3", "space_group": "Cmc2_1", "property": "relaxed structure and formation energy", "method": {"name": "r²SCAN+rVV10", "program": "dft", "known_error": "On layered crystals in our tests, it missed measured formation enthalpies by 0.08 eV per atom and volumes by 1.9% on average. Its competing phases and elements may have used any of our builds. Put on one zero, their energies agreed within 0.13 meV per atom in nine of ten, but about one magnetic run in fifty ended in another state."}, "notes": ["A learned potential took the relaxation's first steps, and DFT finished it. No distortion of lower symmetry was looked for, except any that an order of spins or orbitals brings, so the crystal may be unstable against one.", "The hull is built from a list of measured and predicted phases of these elements, in the same method. Most of those were relaxed by a learned potential and then loosely by DFT, which in a few left the potential's cell as it was.", "In our tests the cohesive energies of 22 transition metals missed by 0.4 eV per atom on average, and a compound carries its elements' errors in proportion.", "A label such as O1 counts that element's sites, in the structure's order.", "The formation energy is relative to α-Ga, fcc Rh and O₂ molecules.", "In our tests on compounds of Rh, Ir, Pd, Pt or Au with oxygen or a halogen, the gap in r²SCAN+rVV10 was typically 30 to 50% narrower than HSE06's, which may itself be too wide."], "values": {"formation_energy_eV_per_atom": -1.458, "energy_above_hull_meV_per_atom": 97, "cohesive_energy_eV_per_atom": 4.94, "band_gap_eV": 1.71, "gap_is_direct": true, "least_direct_gap_eV": 1.71, "density_g_per_cm3": 6.86, "volume_Å3_per_atom": 10.68, "magnetic_order": "none", "dimensions_of_bonding": 2, "is_polar": true, "nearest_neighbours_Å": {"Ga–O": 1.81, "Rh–O": 2.03}, "neighbours": {"Ga": "4 O (1 at 1.81, 2 at 1.84 and 1 at 2.01 Å) [GaO₄, with angles of 87, 112 and 119°]", "Rh": "6 O (2 at 2.03, 2 at 2.04 and 2 at 2.06 Å) [RhO₆ octahedron, angles 77 to 102°]", "O1": "1 Ga at 1.81 Å and 2 Rh at 2.04 Å", "O2": "1 Ga at 2.01 Å and 3 Rh (1 at 2.03 and 2 at 2.06 Å)", "O3": "2 Ga at 1.84 Å (119° apart) and 1 Rh at 2.03 Å"}, "shortest_distances_of_other_pairs_Å": {"Ga–Rh": 2.94, "Ga–Ga": 3.18, "Rh–Rh": 3.18}, "lowest_mixture_of_other_formulas": [{"formula": "Ga2O3", "space_group": "C2/m", "share_of_atoms": 0.5, "formation_energy_eV_per_atom": -2.147, "structure_is_from": "the Materials Project"}, {"formula": "Rh2O3", "space_group": "Pbcn", "share_of_atoms": 0.5, "formation_energy_eV_per_atom": -0.944, "structure_is_from": "the Materials Project"}], "energy_above_that_mixture_meV_per_atom": 88}, "structure": {"cell": {"a": 3.181, "b": 13.672, "c": 4.912}, "sites": [["Ga", "4a", 0, 0.0873, 0], ["Rh", "4a", 0, 0.329, 0.0544], ["O", "4a", 0, 0.1065, 0.3645], ["O", "4a", 0, 0.2139, 0.7937], ["O", "4a", 0, 0.4407, 0.3268]], "relaxed_in": "r²SCAN+rVV10", "before_relaxation": {"source": "a calculated one from the Alexandria database", "space_group": "Cmc2_1", "cell": {"a": 3.211, "b": 14.527, "c": 5.005}, "sites": [["Ga", "4a", 0, 0.0985, 0], ["Rh", "4a", 0, 0.3264, 0.0518], ["O", "4a", 0, 0.1118, 0.3629], ["O", "4a", 0, 0.2165, 0.7902], ["O", "4a", 0, 0.4329, 0.3319]]}}, "notes_on_the_results": {"notes": ["Through its 4 O, Ga shares edges with 2 Rh, and corners with 2 Ga (Ga–O–Ga 119°) and 3 Rh. Through its 6 O, Rh shares edges with 2 Ga and 2 Rh, and corners with 3 Ga and 4 Rh (Rh–O–Rh 125°).", "The strongest bonds, judged by their lengths, form layers, and the shortest contact between those is Ga–O at 2.73 Å. The longer bonds between the layers would make it count as three-dimensional if all were about 0.1 Å shorter, so calling it layered says little about how firmly the layers hold.", "The crystal lies 97 meV per atom above another structure of this formula, one from our own calculations in space group P6_3/mmc. That structure has a formation energy of −1.555 eV per atom and 10.3 Å³ per atom, and is listed with 10 atoms in its primitive cell. On its own mesh of k-points, that structure's gap is 1.9 eV in r²SCAN+rVV10.", "No moments survive from a start with parallel spins.", "The band gap is direct, at a point near k = (0.45, 1, 0). Here k is in the reciprocal axes of the conventional cell."]}, "run_times": {"relaxation_and_ground_state": ["The learned potential PET-MAD, first guess at the structure, which DFT may not use (10 atoms): 13 s on 4 vCPUs (AMD EPYC).", "r²SCAN+rVV10 single point (10 atoms, 135 k-points, spin-polarised): 13 s on 4 vCPUs (AMD EPYC).", "r²SCAN+rVV10 relaxation (10 atoms, 135 k-points, 8 steps): 21 s on 4 vCPUs (AMD EPYC).", "r²SCAN+rVV10 relaxation (10 atoms, 360 k-points, 2 steps): 4 s on 16 vCPUs (AMD EPYC).", "r²SCAN+rVV10 single point with band energies, 3 runs (10 atoms, 135 k-points): from 9 s (bands at 7 k-points) to 17 s (bands at 99 k-points) on 4 vCPUs (AMD EPYC), summing to 39 s.", "Together these used 6.8 vCPU-minutes."]}}